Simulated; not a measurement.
{"formula": "ZnMnCl4", "space_group": "P2/m", "property": "band gap", "method": {"name": "HSE06, without phonons or spin–orbit coupling", "program": "dft"}, "notes": ["Whether the gap is direct is judged in the zone of the magnetic cell, which is twice as large as the crystal's primitive cell and folds its bands.", "Excitations within a partly filled d shell can absorb light far below this gap.", "The remaining notes are on the crystal's structure and ground state.", "r²SCAN+U+rVV10 can choose the wrong magnetic order, or give one to a crystal that really has none."], "values": {"band_gap_eV": 4.7, "gap_type": "direct", "least_direct_gap_eV": 4.7, "sizes_of_the_largest_moments_within_atomic_spheres_μB": {"Mn": 4.49}}, "structure": {"cell": {"a": 6.266, "b": 3.609, "c": 6.173, "beta": 109.65}, "sites": [["Zn", "1a", 0, 0, 0], ["Mn", "1e", 0.5, 0.5, 0], ["Cl", "2m", 0.2454, 0, 0.7619], ["Cl", "2n", 0.2369, 0.5, 0.2355]], "relaxed_in": "r²SCAN+U+rVV10 (U = 1.7 eV on Mn)", "starting_structure": "a calculated one from the Open Quantum Materials Database"}, "ground_state": {"method": "r²SCAN+U+rVV10", "program": "dft", "energy_above_hull_meV_per_atom": 13, "band_gap_eV": 3.85, "magnetic_order": "antiferromagnetic"}, "notes_on_the_results": {"on_the_method": {"known_error": "We have no test on such salts of divalent manganese, and in our tests on ten ionic halides without moments, to which it gave 4 to 6 eV, HSE06 was 1.1 to 2.6 eV narrower than the measured band gap."}}, "run_times": {"this_property": ["HSE06 single point with band energies (12 atoms, 30 k-points, bands at 8 k-points, spin-polarised): 35 s on 16 vCPUs (Intel Xeon)."]}}